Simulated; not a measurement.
{"formula": "ScZr5Ru6", "space_group": "Cmmm", "property": "orbital make-up of the electronic states", "method": {"name": "r²SCAN, with Löwdin's projections of the states", "program": "our DFT code", "known_error": "In our tests on 61 crystals, our DFT code and VASP agreed within 0.05 eV on a centre and 1 point on a share nine times in ten, but another choice of orbitals often changes a share by 10 to 60% of itself, and typically moves a centre by 0.1 eV, or by 0.3 for an early metal's d and 0.7 for a metal's p."}, "notes": ["Our DFT code projects the states on free atoms' orbitals, made orthogonal by Löwdin's method, and our own script averages over energy, so counts and shares are approximate.", "A shell's centre is the mean energy of the middle 80% of its filled states, over all its element's atoms, and its marks are the means around their 10% and 90% points. Its count includes its share of the bonds, so a formally empty shell has one too.", "Energies are from the Fermi level, and states are counted down to −12 eV, or −17 for Sc 3d and Zr 4d. A shell may have gaps between its marks, so its centre is a mean and needn't be a level. Weight in a distant band can pull a mark far out, and the centre too.", "Densities of states are of both spins, and are converged to about 5%, except beside narrow peaks and in dips. Those at the Fermi level are averaged over about 0.1 eV, so beside a steep edge they take in its tail.", "The rest of the states lies in shells that aren't named, such as most elements' outer s, or in no orbital, as between the atoms. Most metals' empty p shells aren't projected on, so their neighbours' counts and shares take in part of that weight.", "The d shell of Sc is wide enough to take in part of the neighbours' states, so its weight in the filled states and at the Fermi level can be too high."], "structure": {"cell": {"a": 4.597, "b": 13.787, "c": 6.497}, "sites": [["Sc", "2a", 0, 0, 0], ["Zr", "2d", 0, 0, 0.5], ["Zr", "4i", 0, 0.3353, 0], ["Zr", "4j", 0, 0.3337, 0.5], ["Ru", "4l", 0, 0.5, 0.2519], ["Ru", "8n", 0, 0.1675, 0.2503]], "relaxed_in": "r²SCAN", "starting_structure": "a calculated one from the Alexandria database"}, "values": {"filled_shells": {"Sc 3d": {"electrons_per_atom": 1.8, "centre_eV": -2.3, "lower_mark_eV": -3.9, "upper_mark_eV": -0.8}, "Zr 4d": {"electrons_per_atom": 2.9, "centre_eV": -2.76, "lower_mark_eV": -4.2, "upper_mark_eV": -1.0}, "Ru 4d": {"electrons_per_atom": 7.4, "centre_eV": -2.52, "lower_mark_eV": -3.9, "upper_mark_eV": -1.2}}, "states_at_the_fermi_level_per_eV_per_atom": 0.23, "mean_states_per_eV_per_atom_in_ranges_from_the_fermi_level": {"−1.5 to 0 eV": 0.68, "−0.3 to 0 eV": 0.25, "0 to 0.3 eV": 0.24, "0 to 1.5 eV": 0.7}, "shares_at_the_fermi_level_percent": {"Zr 4d": 35, "Ru 4d": 34, "Sc 3d": 5, "the rest": 26}, "states_at_the_fermi_level_per_eV_per_atom_of_its_element": {"Sc 3d": 0.15, "Zr 4d": 0.2, "Ru 4d": 0.16}}, "ground_state": {"method": "r²SCAN", "program": "our DFT code", "energy_above_hull_meV_per_atom": 0, "magnetic_order": "none"}, "notes_on_the_results": {"notes": ["Within 1.5 eV of the Fermi level the density of states, per eV and atom and averaged over about 0.1 eV, is highest (1.46) at the lower end of that range. Within 1.5 eV of the Fermi level it is lowest (0.19) at +0.35 eV."]}, "run_times": {"this_property": ["Our DFT code, r²SCAN single point with density of states (12 atoms, 384 k-points, 2,250-point k-mesh for the density of states): 49 s on 16 vCPUs (AMD EPYC)."]}}